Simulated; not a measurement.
{"formula": "FrTiCl3", "space_group": "C2/m", "property": "relaxed structure and formation energy", "method": {"name": "r²SCAN+U+rVV10 (U = 1.4 eV on Ti)", "program": "dft", "known_error": "On oxides and halides with a U in our tests, it missed measured formation enthalpies by 0.03 eV per atom and volumes by 2% on average."}, "notes": ["A learned potential took the relaxation's first steps, and DFT finished it. No distortion of lower symmetry was looked for, except any that an order of spins or orbitals brings, so the crystal may be unstable against one.", "The values with spin–orbit coupling rest on a further run, with no atom moved and the spins started along c. All the others leave it out.", "The hull is built from a list of measured and predicted phases of these elements, in the same method. Most of those were relaxed by a learned potential and then loosely by DFT, which in a few left the potential's cell as it was.", "The energies of the metals with a U, and of O₂, F₂ and Cl₂, each have a shift that is fitted to measured formation enthalpies.", "A label such as Ti1 counts that element's sites, in the structure's order.", "The crystal's structure is within 0.1 Å of space group P6_3/mmc.", "The formation energy is relative to bcc Fr (a calculated form, as the solid has never been made), Ti's fitted energy and Cl₂'s fitted energy.", "Our list of phases has no other structure of this formula, so none was compared.", "Nearly all the compounds of Fr from which the hull is built are copies of like elements' compounds, so a missing competing phase is likelier than usual.", "Francium has no stable isotope, so this crystal is radioactive.", "Its gap is called direct or indirect in the zone of the magnetic cell, which is twice as large as the crystal's primitive cell and folds its bands.", "In our tests on five chlorides and bromides, the gap in r²SCAN with a U was up to 1.5 eV too narrow.", "r²SCAN+U+rVV10 can choose the wrong magnetic order, or give one to a crystal that really has none.", "With a U, an order of the d orbitals can distort a crystal far more than it really does."], "caution": "Some of these results are doubtful; see the notes after them.", "values": {"formation_energy_eV_per_atom": -2.088, "energy_above_hull_meV_per_atom": 0, "band_gap_eV": 1.85, "gap_is_direct": false, "least_direct_gap_eV": 1.87, "density_g_per_cm3": 4.34, "volume_Å3_per_atom": 28.84, "magnetic_order": "antiferromagnetic", "kind_of_order_is_decided_in_this_method": false, "net_moment_μB_per_formula_unit": 0.0, "formation_energy_with_spin_orbit_eV_per_atom": -2.087, "band_gap_with_spin_orbit_eV": 1.85, "dimensions_of_bonding": 3, "is_polar": false, "nearest_neighbours_Å": {"Ti–Cl": 2.54, "Fr–Cl": 3.65}, "neighbours": {"Fr": "12 Cl at 3.65 to 3.84 Å [FrCl₁₂ anticuboctahedron]", "Ti1": "6 Cl (2 at 2.56 and 4 at 2.57 Å) and 2 Ti at 3.12 Å [TiCl₆ octahedron, angles 86 to 94°]", "Ti2": "6 Cl (4 at 2.54 and 2 at 2.56 Å) and 2 Ti at 3.12 Å [TiCl₆ octahedron, angles 87 to 93°]", "Cl1": "2 Ti at 2.56 Å (75° apart) and 4 Fr (2 at 3.65, 1 at 3.80 and 1 at 3.84 Å)", "Cl2": "2 Ti at 2.54 and 2.57 Å (75° apart) and 4 Fr at 3.65 to 3.83 Å"}, "lowest_mixture_of_other_formulas": [{"formula": "TiCl2", "space_group": "P-3m1", "share_of_atoms": 0.6, "formation_energy_eV_per_atom": -1.881, "structure_is_from": "the Materials Project"}, {"formula": "FrCl", "space_group": "Pm-3m", "share_of_atoms": 0.4, "formation_energy_eV_per_atom": -2.21, "structure_is_by_analogy": true}], "energy_above_that_mixture_meV_per_atom": -75}, "structure": {"cell": {"a": 12.695, "b": 7.288, "c": 6.235, "beta": 90.19}, "sites": [["Fr", "4i", 0.3331, 0, 0.2484], ["Ti", "2a", 0, 0, 0], ["Ti", "2c", 0, 0, 0.5], ["Cl", "4i", 0.1597, 0, 0.7511], ["Cl", "8j", 0.0793, 0.2405, 0.2541]], "relaxed_in": "r²SCAN+U+rVV10 (U = 1.4 eV on Ti)", "before_relaxation": {"source": "a guess, made by putting other elements into another crystal's structure, with its cell estimated from like compounds, by learned potentials and a fit to DFT's volumes", "space_group": "P6_3/mmc", "cell": {"a": 7.604, "c": 5.541}, "sites": [["Fr", "2c", "1/3", "2/3", 0.25], ["Ti", "2a", 0, 0, 0], ["Cl", "6h", 0.8395, 0.679, 0.25]]}}, "notes_on_the_results": {"notes": ["The crystal's relaxation began in space group P6_3/mmc with 10 atoms in the primitive cell, and didn't keep that symmetry.", "Through its 6 Cl, each Ti shares faces with 2 Ti. That count leaves out Fr.", "The magnetic order is undecided, since the lowest states are too close to rank with confidence.", "The gap depends on the order: in r²SCAN+U+rVV10 and on the same k-points, another state, with a net moment of 2.0 μB per formula unit, has a gap that is 0.08 eV narrower.", "Occupations of the d shells' natural orbitals, out of 1 for each spin, with U = 1.4 eV on Ti: Ti1, majority 0.99, 0.98, 0.13 × 3 and minority 0.12 × 2, 0.04 × 2, 0.03; Ti2, majority 0.99, 0.91, 0.16, 0.15, 0.05 and minority 0.14, 0.13, 0.05, 0.04 × 2.", "The electrons with a U may settle in several states, and this is the lowest that a search found in this cell. The orbitals with a U have less symmetry than the starting structure, and the atoms were free to follow."]}, "run_times": {"relaxation_and_ground_state": ["The learned potential PET-MAD, first guess at the structure, which DFT may not use (10 atoms): 7 s on 4 vCPUs (AMD EPYC).", "r²SCAN+U+rVV10 single point, 19 runs: from 22 s (10 atoms, 24 k-points, light settings) to 4.6 min (10 atoms, 36 k-points, spin-polarised) on 4 vCPUs (Intel Xeon), summing to 19 min.", "r²SCAN+U+rVV10 single point, 9 runs (spin-polarised, light settings): from 18 s (20 atoms, 16 k-points) to 59 s (20 atoms, 48 k-points) on 16 vCPUs (Intel Xeon), summing to 4.5 min.", "r²SCAN+U+rVV10 search for the lowest filling of the orbitals, 3 runs (spin-polarised, light settings): from 72 s (20 atoms, 4 k-points) to 7.3 min (10 atoms, 9 k-points) on 4 vCPUs (Intel Xeon), summing to 14 min.", "r²SCAN+U+rVV10 relaxation, 6 runs (spin-polarised): from 62 s (10 atoms, 144 k-points, 2 steps) to 2.6 min (20 atoms, 72 k-points, 2 steps) on 16 vCPUs (Intel Xeon), summing to 10 min.", "r²SCAN+U+rVV10 single point with band energies, 3 runs (20 atoms, spin-polarised): from 42 s (12 k-points, bands at 13 k-points) to 94 s (72 k-points, bands at 40 k-points) on 16 vCPUs (Intel Xeon), summing to 3.8 min.", "r²SCAN+U+rVV10+SOC single point with band energies (20 atoms, 12 k-points, bands at 13 k-points): 4.5 min on 16 vCPUs (Intel Xeon).", "Together these used 8.3 vCPU-hours."]}}